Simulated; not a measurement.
{"formula": "LaMgInSn", "space_group": "Pmmm", "property": "Bader charges", "method": {"name": "r²SCAN, with Bader's analysis of the density", "program": "our DFT code", "known_error": "In our tests on over 100 crystals, our DFT code's and VASP's mean charges of an element differed by 0.01 e in the median, and by about 0.3 e at most, in perchlorates, where our DFT code's match a calculation with all the electrons."}, "notes": ["A Bader charge is not an oxidation state: in a salt it's usually smaller, and in an alloy it also counts how the atoms share the space.", "Our own script averages the atoms' charges, and gives any maximum of the density on a bond between two like atoms of a non-metal or metalloid to those atoms.", "Electrons between the atoms, as in an electride, count as an atom's unless the density has a maximum there.", "The values leave out spin–orbit coupling."], "structure": {"cell": {"a": 4.609, "b": 4.758, "c": 4.899}, "sites": [["La", "1a", 0, 0, 0], ["Mg", "1g", 0, 0.5, 0.5], ["In", "1d", 0.5, 0, 0.5], ["Sn", "1f", 0.5, 0.5, 0]], "relaxed_in": "r²SCAN", "starting_structure": "a calculated one from the Alexandria database"}, "values": {"mean_charges_e": {"La": 1.16, "Mg": 1.18, "In": -0.99, "Sn": -1.35}, "mean_basin_volumes_Å3": {"La": 24.6, "Mg": 11.0, "In": 34.2, "Sn": 37.7}}, "ground_state": {"method": "r²SCAN", "program": "our DFT code", "energy_above_hull_meV_per_atom": 81, "magnetic_order": "none"}, "run_times": {"this_property": ["Our DFT code, r²SCAN single point with Bader charges (4 atoms, 1,980 k-points): 27 s on 4 vCPUs (AMD EPYC)."]}}